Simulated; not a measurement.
{"formula": "Mg5Au4Ge", "space_group": "P4/mmm", "property": "orbital make-up of the electronic states", "method": {"name": "r²SCAN, with Löwdin's projections of the states", "program": "our DFT code", "known_error": "In our tests on 61 crystals, our DFT code and VASP agreed within 0.05 eV on a centre and 1 point on a share nine times in ten, but another choice of orbitals often changes a share by 10 to 60% of itself, and typically moves a centre by 0.1 eV, or by 0.3 for an early metal's d and 0.7 for a metal's p."}, "notes": ["Our DFT code projects the states on free atoms' orbitals, made orthogonal by Löwdin's method, and our own script averages over energy, so counts and shares are approximate.", "A shell's centre is the mean energy of the middle 80% of its filled states, over all its element's atoms, and its marks are the means around their 10% and 90% points. Its count includes its share of the bonds, so a formally empty shell has one too.", "Energies are from the Fermi level, and states are counted down to −12 eV, or −17 for Ge 4s and Ge 4p. A shell may have gaps between its marks, so its centre is a mean and needn't be a level. Weight in a distant band can pull a mark far out, and the centre too.", "Densities of states are of both spins, and are converged to about 5%, except beside narrow peaks and in dips. Those at the Fermi level are averaged over about 0.1 eV, so beside a steep edge they take in its tail.", "These states are calculated without spin–orbit coupling, which would split Au 5d."], "caution": "Some of these results are doubtful; see the notes after them.", "structure": {"cell": {"a": 3.266, "c": 16.677}, "sites": [["Mg", "1a", 0, 0, 0], ["Mg", "2g", 0, 0, 0.1965], ["Mg", "2g", 0, 0, 0.3925], ["Au", "2h", 0.5, 0.5, 0.0981], ["Au", "2h", 0.5, 0.5, 0.2947], ["Ge", "1d", 0.5, 0.5, 0.5]], "relaxed_in": "r²SCAN", "starting_structure": "a calculated one from the Alexandria database"}, "values": {"filled_shells": {"Au 5d": {"electrons_per_atom": 9.8, "centre_eV": -5.15, "lower_mark_eV": -6.1, "upper_mark_eV": -4.0}, "Ge 4s": {"electrons_per_atom": 1.8, "centre_eV": -8.18, "lower_mark_eV": -10.5, "upper_mark_eV": -2.8}, "Ge 4p": {"electrons_per_atom": 3.5, "centre_eV": -2.97, "lower_mark_eV": -6.6, "upper_mark_eV": -0.7}}, "states_at_the_fermi_level_per_eV_per_atom": 0.26, "mean_states_per_eV_per_atom_in_ranges_from_the_fermi_level": {"−1.5 to 0 eV": 0.28, "−0.3 to 0 eV": 0.25, "0 to 0.3 eV": 0.28, "0 to 1.5 eV": 0.28}, "shares_at_the_fermi_level_percent": {"Ge 4p": 20, "Au 5d": 6, "Ge 4s": 2, "the rest": 71}, "states_at_the_fermi_level_per_eV_per_atom_of_its_element": {"Au 5d": 0.041, "Ge 4s": 0.063, "Ge 4p": 0.51}}, "ground_state": {"method": "r²SCAN", "program": "our DFT code", "energy_above_hull_meV_per_atom": 46, "magnetic_order": "none"}, "notes_on_the_results": {"notes": ["Within 1.5 eV of the Fermi level the density of states, per eV and atom and averaged over about 0.1 eV, is highest (0.30) at +0.45 eV. Within 1.5 eV of the Fermi level it is lowest (0.25) at −0.05 eV.", "The rest of the states lies in shells that aren't named, such as most elements' outer s, or in no orbital, as between the atoms. At the Fermi level it is so large that the named shells are a poor description. Most metals' empty p shells aren't projected on, so their neighbours' counts and shares take in part of that weight."]}, "run_times": {"this_property": ["Our DFT code, r²SCAN single point with density of states (10 atoms, 363 k-points, 1,600-point k-mesh for the density of states): 19 s on 16 vCPUs (AMD EPYC)."]}}